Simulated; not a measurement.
{"formula": "Ca3Au2Zn2P4", "space_group": "P-3m1", "property": "optical response and colour of a metal", "method": {"name": "r²SCAN", "program": "dft", "known_error": "In our tests on 21 metals, its reflectance near 633 nm missed the measured one by 4 percentage points in the median, but by 19 to 28 in copper, TiN and AuAl₂, and in an earlier test by 38 in VN."}, "notes": ["The spectrum is that of independent particles, without local fields or spin–orbit coupling. The free electrons' damping isn't calculated, but taken as 0.1 eV. The transitions between bands are smeared by 0.1 eV, and their lifetimes, which would smooth peaks and dips, are left out.", "A reflectance is a flat surface's at normal incidence, and the colour is that of its mirror reflection in daylight. They and ε are means over polarisations. The film is free-standing and has that mean ε, and the sunlight is AM1.5G. The sphere is far smaller than the wavelength, and a value for a range is a mean over photon energy."], "caution": "Some of these results are doubtful; see the notes after them.", "values": {"unscreened_plasma_energy_of_free_electrons_eV": null, "polarisation_of_plasmon_and_onset": "none, as they are those of the mean ε", "lowest_plasmon_eV": null, "interband_onset_eV": null, "reflectance_percent": {"450 nm": 41, "550 nm": 43, "633 nm": 37, "650 nm": 36}, "permittivity_at_633_nm": {"ε1": 16, "ε2": 3.7}, "interband_ε2": {"0.5 eV": 13, "0.75 eV": 5.0, "1 eV": 3.6, "1.25 eV": 3.1, "1.5 eV": 2.7, "2 eV": 4.4, "3 eV": 14, "5 eV": 8.3}, "colour_CIELAB": {"L*": 71, "a*": -4, "b*": 0, "C*": 4}, "sunlight_absorbed_by_an_opaque_piece_percent": 65, "daylight_through_a_10_nm_film_percent": 34, "width_of_hyperbolic_range_eV": 0.0, "absorption_of_a_small_sphere_in_water_um2_per_um3": {"400 to 700 nm": 7.3, "700 to 1350 nm": 1.9}, "mean_interband_ε2_from_800_to_2500_nm": 4.7}, "structure": {"cell": {"a": 4.181, "c": 14.682}, "sites": [["Ca", "1a", 0, 0, 0], ["Ca", "2c", 0, 0, 0.2737], ["Au", "2d", "1/3", "2/3", 0.137], ["Zn", "2d", "1/3", "2/3", 0.5616], ["P", "2d", "1/3", "2/3", 0.393], ["P", "2d", "1/3", "2/3", 0.8627]], "relaxed_in": "r²SCAN", "starting_structure": "a calculated one, made by putting other elements into a structure from the Materials Project or the Crystallography Open Database and relaxing it with the learned potential PET-OMat"}, "ground_state": {"method": "r²SCAN", "program": "dft", "energy_above_hull_meV_per_atom": 21, "magnetic_order": "none"}, "notes_on_the_results": {"notes": ["In this method it is a semimetal, whose few free carriers depend on how the Fermi level is smeared. Their plasma energy comes out about 1.2 eV (1.5 across c and 0.2 along c), which is too rough to count as a value, and the plasmon gets none either.", "Up to 8 eV, the mean ε₂ of the transitions between bands has local peaks of 13 at 0.5 eV, 14 at 3.0 eV and 15 at 3.8 eV. It is already over 1 at 0.3 eV, the lowest energy that is looked at, so no onset is given.", "At 633 nm, depending on the polarisation, it reflects 38% across c and 36% along c, a contrast of 2 points.", "The absorption of a small sphere of it in water has no strong, clear peak between 0.5 and 5 eV, but rises to 52 μm² per μm³ by 5 eV. The sphere's plasmon needs ε₁ near −3.5 and a small ε₂.", "From 4.36 eV to 5.99 eV, ε₁ is negative for one polarisation and positive for another, and that is the widest of several such stretches. But to count as hyperbolic it has to be larger in size than ε₂ in both, and no such range is 0.05 eV wide. Within that stretch it comes nearest at 5.72 eV, where ε is −2.2 + 7.6i across c and 3.1 + 8.8i along c.", "The remaining notes are on the crystal's structure and ground state.", "The ground state's bands, in r²SCAN, touch or overlap only slightly, and that functional can close a real gap."]}, "run_times": {"this_property": ["r²SCAN single point with independent-particle optics (11 atoms, 324 k-points, 135 bands, k·p interpolation between the k-points): 96 s on 4 vCPUs (AMD EPYC)."]}}